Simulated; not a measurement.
{"formula": "Bi2CuSbO6", "space_group": "P2_1/c", "property": "point defect", "of": {"defect": "O vacancy", "site": ["O", "4e", 0.3316, 0.7179, 0.4405]}, "method": {"name": "HSE06 supercell at one k-point, with the atoms held where r²SCAN left them after a search in PBEsol, and corrected for its size", "program": "VASP 6.6.1, with our DFT code for the band gap and the permittivities, and pydefect 0.10.1 for the correction", "known_error": "Seven anion vacancies' levels were 0.5 eV from measured ones on average."}, "notes": ["Charges from +2 to 0 were calculated, in a supercell of 80 atoms whose images lie 11.1 Å apart. There, at one mean-value k-point, away from Γ, VASP relaxed nine defect structures with PBEsol, and then, with r²SCAN, the best at each charge that the defect held. A relaxation stops, often at its first step in the second functional, once it is predicted to gain under 4 meV more in the first or 8 meV in the second, and that gain is counted. One that runs out of steps may have up to 50 meV left. The size correction (after Kumagai and Oba) uses a static permittivity of 26 to 196 by axis. Of three sites it is on the one that is lowest at a charge of +2, by 0.16 and 0.22 eV in PBEsol. Its other charges were started only there, and on another site its levels may differ.", "In such a compound of Bi, HSE06's gap may be too wide as well as too narrow, and the levels' depths err with it.", "The remaining notes are on the crystal's structure and ground state.", "r²SCAN binds monovalent Cu in oxides too weakly against divalent Cu and the metal, by about 0.1 eV for each Cu atom in our test against measurement. So it makes Cu₂O unstable against CuO and Cu, though the real one is stable.", "r²SCAN puts Cu's and Ag's filled d levels too high, so such a compound's gap is typically 0.8 to 1.5 eV too narrow, and can close.", "With spin–orbit coupling a gap in r²SCAN is usually too narrow, so it needn't be nearer the real one than the gap without."], "caution": "Some of these results are doubtful; see the notes after them.", "structure": {"cell": {"a": 5.828, "b": 6.482, "c": 9.003, "beta": 126.53}, "sites": [["Bi", "4e", 0.257, 0.0576, 0.756], ["Cu", "2a", 0, 0, 0], ["Sb", "2d", 0.5, 0, 0.5], ["O", "4e", 0.1549, 0.1194, 0.4582], ["O", "4e", 0.3316, 0.7179, 0.4405], ["O", "4e", 0.362, 0.0478, 0.2347]], "relaxed_in": "r²SCAN", "starting_structure": "a calculated one from the Alexandria database"}, "values": {"host_band_gap_eV": 2.88, "stable_charges": null, "transition_levels": [{"charges": "+2/0", "above_valence_band_eV": null, "below_conduction_band_eV": null}]}, "ground_state": {"method": "r²SCAN", "program": "our DFT code", "energy_above_hull_meV_per_atom": 99, "magnetic_order": "none"}, "notes_on_the_results": {"notes": ["VASP then ran HSE06 on two of the defect's structures and on the perfect cell, with the atoms held. Those are the states that were stable in r²SCAN or might become so, and the hybrid hasn't tested any other charge. The valence-band top is the perfect cell's highest level, moved by r²SCAN's step from its k-point to the true top, and the gap of 2.9 eV is HSE06's by our DFT code. These values leave out spin–orbit coupling, which narrows the ground state's gap by 0.37 eV.", "As the Fermi level rises through the gap, the defect's charge seems to go from +2 to 0. (+2/0) isn't settled: at a charge of +1, not every starting structure settled in the search for a distortion that traps its electron. Whatever that state's energy, the charges +2 and 0 cross 1.14 eV above the valence-band top and 1.73 eV below the conduction-band bottom. The charge of 0 may not be stable at all, since the state at a charge of +1 may lie lower. No negative state was found to be stable in the gap.", "Counting from the valence-band top, the study from r²SCAN's energies, in the same gap, has (+2/0) unsettled at 1.13 eV.", "At a charge of +2, its nearest Sb (at first 1.99 Å away) moves about 0.3 Å outwards, and its nearest Bi (at first 2.30 Å away) moves about 0.3 Å outwards. At a charge of 0, its nearest Sb (at first 1.99 Å away) moves about 0.2 Å inwards, and its nearest Bi (at first 2.30 Å away) moves about 0.35 Å outwards.", "No run was made at a negative charge, since the search stops where PBEsol shows no level of the defect's own for more electrons, so such a state isn't ruled out. Not every starting structure settled in the search for a distortion that traps an electron at a charge of +2, so a lower state at a charge of +1 may have been missed."]}, "run_times": {"this_property": ["Our DFT code, r²SCAN single point (20 atoms, 36 k-points): 15 s on 4 vCPUs (AMD EPYC).", "Our DFT code, HSE06 single point with band energies (20 atoms, 36 k-points, bands at 4 k-points): 81 s on 16 vCPUs (AMD EPYC).", "Our DFT code, r²SCAN single point with band energies (20 atoms, 80 k-points, bands at 4 k-points): 35 s on 4 vCPUs (Intel Xeon).", "Our DFT code, r²SCAN DFPT Γ-point phonons, permittivity and Born charges with their ground state (20 atoms, 54 k-points, further k-points of its own for the field's response): 2.1 min on 16 vCPUs (Intel Xeon).", "Our DFT code, r²SCAN DFPT Γ-point phonons with their ground state (20 atoms, 224 k-points): 2.3 min on 16 vCPUs (AMD EPYC).", "pydefect, finite-size charge corrections, 15 runs: 2 to 5 s each on 4 vCPUs (AMD EPYC), summing to 46 s.", "Its runs, timed or not, include those on the perfect crystal, and the semilocal search for the defect's structures."]}}